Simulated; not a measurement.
{"formula": "Ti2O", "space_group": "P-3m1", "property": "a calculation that gave no result", "of": {"calculation": "a search for hops corrected by DFT", "settings": {"ion": "O", "by": "vacancy", "directions": 1}}, "method": {"name": "a search for hops corrected by DFT, for the crystal as relaxed in r²SCAN", "program": "UPET 0.3.1, and the DFT code"}, "notes": ["The remaining notes are on the crystal's structure and ground state.", "A real form can lie above another if it is made at high pressure or temperature. DFT can also misrank two forms, as r²SCAN puts rutile above anatase, and hcp Co above bcc."], "caution": "The crystal's structure or ground state is in some doubt; see the notes after the results.", "structure": {"cell": {"a": 2.952, "c": 4.813}, "sites": [["Ti", "2d", "1/3", "2/3", 0.2688], ["O", "1a", 0, 0, 0]], "relaxed_in": "r²SCAN", "starting_structure": "a calculated one from the Materials Project"}, "ground_state": {"method": "r²SCAN", "program": "dft", "energy_above_hull_meV_per_atom": 6, "magnetic_order": "none"}, "notes_on_the_results": {"notes": ["No barrier is given for O by vacancies, since one candidate hop's saddle wasn't reached or wasn't sought, and the learned potential's rough energy halfway along it leaves open that this hop gives a lower path. The search ran in the learned potential PET-OMat, in a supercell of 54 atoms that repeats every 8.9 Å, with the crystal's lattice held. The vacancy is neutral, since the crystal is a metal. Energies are counted from the vacancy's lowest form, and the potential's values, with the same correction for the cell's size, are in brackets. Those come from structures that the potential relaxed and DFT didn't. The hop calculated in r²SCAN is one of 2.95 Å along a, with its saddle at 2.63 eV (2.34). For the lowest vacancy, DFT's energy is that of a structure which the potential relaxed and DFT didn't. The potential's own energies, on structures that it relaxed and DFT didn't, give 2.34 eV. Taken as they stand, DFT's give a path in the ab plane at 2.63 eV, which includes −0.04 eV for the cell's size, from structures that the potential relaxed and DFT didn't. That figure fails a check, so it may be far off, and doesn't count as a value. Within one search, any second potential only recalculates the energies, with no atom moved, and its figures aren't given here.", "The remaining notes are on the crystal's structure and ground state.", "The crystal lies 6 meV per atom above another structure of this formula, one built by analogy with a form of Ti₆O₂N, in space group Pnnm."]}, "run_times": {"this_calculation": ["The learned potential PET-MAD, relaxations and nudged elastic bands for a vacancy's hops (53 atoms, at least 2 paths, minima and saddles relaxed again with 323 atoms): 21 min on 16 vCPUs (AMD EPYC).", "The learned potential PET-OMat, relaxations and nudged elastic bands for a vacancy's hops (53 atoms, at least 1 path, minima and saddles relaxed again with 323 atoms): 26 min on 16 vCPUs (AMD EPYC).", "The learned potential PET-OMat, finite-difference Hessian to precondition DFT's steps, 2 runs (53 atoms): 21 s each on 4 vCPUs (Intel Xeon).", "r²SCAN single point, 4 runs (53 atoms, 5×5×5 k-mesh): 34 s to 2.5 min each on 16 vCPUs (AMD EPYC), summing to 7.7 min.", "Together these used 14 vCPU-hours."]}}